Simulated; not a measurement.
{"formula": "SrAgSi", "space_group": "I-4m2", "property": "orbital make-up of the electronic states", "method": {"name": "r²SCAN, with Löwdin's projections of the states", "program": "our DFT code", "known_error": "In our tests on 61 crystals, our DFT code and VASP agreed within 0.05 eV on a centre and 1 point on a share nine times in ten, but another choice of orbitals often changes a share by 10 to 60% of itself, and typically moves a centre by 0.1 eV, or by 0.3 for an early metal's d and 0.7 for a metal's p."}, "notes": ["Our DFT code projects the states on free atoms' orbitals, made orthogonal by Löwdin's method, and our own script averages over energy, so counts and shares are approximate.", "A shell's centre is the mean energy of the middle 80% of its filled states, over all its element's atoms, and its marks are the means around their 10% and 90% points. Its count includes its share of the bonds, so a formally empty shell has one too.", "Energies are from the Fermi level, and states are counted down to −12 eV, or −17 for Si 3p. A shell may have gaps between its marks, so its centre is a mean and needn't be a level. Weight in a distant band can pull a mark far out, and the centre too.", "Densities of states are of both spins, and are converged to about 5%, except beside narrow peaks and in dips. Those at the Fermi level are averaged over about 0.1 eV, so beside a steep edge they take in its tail.", "The rest of the states lies in shells that aren't named, such as most elements' outer s, or in no orbital, as between the atoms. Most metals' empty p shells aren't projected on, so their neighbours' counts and shares take in part of that weight.", "The empty d shell of Sr is projected on for the shares, and not for the counts.", "The d shell of Sr is wide enough to take in part of the neighbours' states, so its weight at the Fermi level can be too high."], "values": {"filled_shells": {"Ag 4d": {"electrons_per_atom": 9.8, "centre_eV": -5.22, "lower_mark_eV": -5.8, "upper_mark_eV": -4.4}, "Si 3p": {"electrons_per_atom": 3.5, "centre_eV": -2.43, "lower_mark_eV": -5.8, "upper_mark_eV": -0.6}}, "states_at_the_fermi_level_per_eV_per_atom": 0.74, "mean_states_per_eV_per_atom_in_ranges_from_the_fermi_level": {"−1.5 to 0 eV": 0.44, "−0.3 to 0 eV": 0.48, "0 to 0.3 eV": 0.61, "0 to 1.5 eV": 0.44}, "shares_at_the_fermi_level_percent": {"Sr 4d": 38, "Si 3p": 37, "Ag 4d": 3, "the rest": 23}, "states_at_the_fermi_level_per_eV_per_atom_of_its_element": {"Sr 4d": 0.85, "Ag 4d": 0.061, "Si 3p": 0.81}}, "structure": {"cell": {"a": 4.459, "c": 15.17}, "sites": [["Sr", "2a", 0, 0, 0], ["Sr", "2c", 0, 0.5, 0.25], ["Ag", "4e", 0, 0, 0.4088], ["Si", "4f", 0, 0.5, 0.6731]], "relaxed_in": "r²SCAN", "starting_structure": "a calculated one from the Alexandria database"}, "ground_state": {"method": "r²SCAN", "program": "our DFT code", "energy_above_hull_meV_per_atom": 88, "magnetic_order": "none"}, "notes_on_the_results": {"notes": ["Within 1.5 eV of the Fermi level the density of states, per eV and atom and averaged over about 0.1 eV, is highest (0.74) at the Fermi level. It stays above half of that from −0.42 to +0.53 eV. Within 1.5 eV of the Fermi level it is lowest (0.23) at −0.65 eV."]}, "run_times": {"this_property": ["Our DFT code, r²SCAN single point with density of states, 2 runs (6 atoms, 8×8×8 k-mesh, 15×15×15 k-mesh for the density of states): 19 to 24 s each on 16 vCPUs (AMD EPYC).", "Of these, the runs added for the analysis of the shells (methods run: r²SCAN) used 5.1 vCPU-minutes.", "Of these, the runs added for the analysis of the Fermi level (methods run: r²SCAN) used 6.4 vCPU-minutes.", "A calculation may also rest on runs that weren't added for it."]}}